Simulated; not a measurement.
{"formula": "Ba12InSi5", "space_group": "Immm", "property": "relaxed structure and formation energy", "method": {"name": "r²SCAN", "program": "dft", "known_error": "On alloys and other crystals with few anions or none in our tests, it missed measured formation enthalpies by 0.05 eV per atom and volumes by 1.5% on average. Its competing phases and elements may have used any of our builds. Put on one zero, their energies agreed within 0.13 meV per atom in nine of ten, but about one magnetic run in fifty ended in another state."}, "notes": ["A learned potential took the relaxation's first steps, and DFT finished it. No distortion of lower symmetry was looked for, except any that an order of spins or orbitals brings, so the crystal may be unstable against one.", "The hull is built from a list of measured and predicted phases of these elements, in the same method. Most of those were relaxed by a learned potential and then loosely by DFT, which in a few left the potential's cell as it was.", "A label such as Ba1 counts that element's sites, in the structure's order.", "The formation energy is relative to bcc Ba, tetragonal In and diamond Si.", "Our list of phases has no other structure of this formula, so none was compared."], "caution": "Some of these results are doubtful; see the notes after them.", "values": {"formation_energy_eV_per_atom": -0.386, "energy_above_hull_meV_per_atom": 60, "cohesive_energy_eV_per_atom": 3.17, "band_gap_eV": 0.0, "states_at_fermi_level_per_eV_per_atom": 0.24, "unenhanced_sommerfeld_coefficient_mJ_per_K2_per_mol_of_atoms": 0.57, "density_g_per_cm3": 4.23, "volume_Å3_per_atom": 41.5, "magnetic_order": "ferromagnetic", "kind_of_order_is_decided_in_this_method": false, "net_moment_μB_per_formula_unit": 0.93, "dimensions_of_bonding": 3, "is_polar": false, "nearest_neighbours_Å": {"Si–Si": 2.46, "Ba–Si": 3.26, "Ba–In": 3.91}, "neighbours": {"Ba1": "3 Si (1 at 3.37, 1 at 3.46 and 1 at 4.04 Å, the nearest two 82° apart), 8 Ba at 4.05 to 4.33 Å and 1 In at 4.06 Å", "Ba2": "3 Si (2 at 3.26 and 1 at 3.39 Å), 1 In at 3.91 Å and 10 Ba at 4.11 to 4.37 Å", "Ba3": "4 Si (2 at 3.36, 1 at 3.72 and 1 at 3.97 Å), 9 Ba at 4.05 to 4.37 Å and 1 In at 4.42 Å", "In": "12 Ba (4 at 3.91, 4 at 4.06 and 4 at 4.42 Å) [icosahedron]", "Si1": "8 Ba (4 at 3.46 and 4 at 3.72 Å) [cube]", "Si2 and Si3": "1 Si at 2.46 to 2.55 Å and 8 Ba (6 at 3.26 to 3.39 and 2 at 3.97 to 4.04 Å)"}, "lowest_mixture_of_other_formulas": [{"formula": "Ba2Si", "space_group": "Pnma", "share_of_atoms": 0.833, "formation_energy_eV_per_atom": -0.448, "structure_is_from": "the Materials Project"}, {"formula": "Ba28In11", "space_group": "Imm2", "share_of_atoms": 0.128, "formation_energy_eV_per_atom": -0.395, "structure_is_by_analogy": true}, {"formula": "BaIn", "space_group": "Cmcm", "share_of_atoms": 0.039, "formation_energy_eV_per_atom": -0.579, "structure_is_from": "the Materials Project"}], "energy_above_that_mixture_meV_per_atom": 60}, "structure": {"cell": {"a": 10.976, "b": 11.533, "c": 11.803}, "sites": [["Ba", "8l", 0, 0.2008, 0.2825], ["Ba", "8m", 0.3022, 0, 0.1756], ["Ba", "8n", 0.2161, 0.3232, 0], ["In", "2a", 0, 0, 0], ["Si", "2c", 0.5, 0.5, 0], ["Si", "4h", 0, 0.3896, 0.5], ["Si", "4j", 0.5, 0, 0.3959]], "relaxed_in": "r²SCAN", "before_relaxation": {"source": "a calculated one from the Alexandria database", "space_group": "Immm", "cell": {"a": 11.007, "b": 11.53, "c": 11.822}, "sites": [["Ba", "8l", 0, 0.2014, 0.2826], ["Ba", "8m", 0.3013, 0, 0.1799], ["Ba", "8n", 0.2214, 0.3229, 0], ["In", "2a", 0, 0, 0], ["Si", "2c", 0.5, 0.5, 0], ["Si", "4h", 0, 0.3919, 0.5], ["Si", "4j", 0.5, 0, 0.3975]]}}, "notes_on_the_results": {"notes": ["The states at the Fermi level are averaged over about 0.1 eV. Its bands overlap so little that this average may be what gives it most of them, so they and the Sommerfeld coefficient are only rough.", "Opposed spins lay about as low or lower in the rougher runs, and that order may not have been relaxed in the structure by which parallel spins then gained, so the kind of order isn't decided.", "DFT often gives a metal weak moments that the real one lacks, so this one's may not be real.", "A distortion to a lower symmetry shifts atoms by up to 0.01 Å, which is averaged out in the structure that is given.", "It has no gap, as the valence and conduction bands overlap, by at least 0.11 eV."]}, "run_times": {"relaxation_and_ground_state": ["The learned potential PET-MAD, first guess at the structure, which DFT may not use (18 atoms): 10 s on 4 vCPUs (Intel Xeon).", "r²SCAN single point, 2 runs (18 atoms): 20 s (45 k-points, light settings) and 27 s (16 k-points, spin-polarised) on 4 vCPUs (AMD EPYC).", "r²SCAN single point, 8 runs (spin-polarised): from 25 s (18 atoms, 4×4×4 k-mesh, light settings) to 52 s (18 atoms, 5×5×5 k-mesh) on 16 vCPUs (AMD EPYC), summing to 4.6 min.", "r²SCAN relaxation, 6 runs (spin-polarised): from 74 s (18 atoms, 5×5×5 k-mesh, 2 steps) to 98 s (18 atoms, 72 k-points, 6 steps) on 16 vCPUs (AMD EPYC), summing to 8.6 min.", "r²SCAN single point with band energies, 4 runs (18 atoms, 5×5×5 k-mesh, spin-polarised): from 61 s (bands at 15 k-points) to 90 s (bands at 116 k-points) on 16 vCPUs (AMD EPYC), summing to 4.6 min.", "Together these used 4.8 vCPU-hours."]}}